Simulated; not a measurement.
{"formula": "Fe5Ti3O12", "space_group": "P1", "property": "relaxed structure and formation energy", "method": {"name": "r²SCAN+U (U = 2.5 eV on Fe and 1.4 eV on Ti)", "program": "dft", "known_error": "On oxides and halides with a U in our tests, it missed measured formation enthalpies by 0.03 eV per atom and volumes by 1% on average. Its competing phases and elements may have used any of our builds. Put on one zero, their energies agreed within 0.13 meV per atom in nine of ten, but about one magnetic run in fifty ended in another state."}, "notes": ["A learned potential took the relaxation's first steps, and DFT finished it. No distortion of lower symmetry was looked for, except any that an order of spins or orbitals brings, so the crystal may be unstable against one.", "The hull is built from a list of measured and predicted phases of these elements, in the same method. Most of those were relaxed by a learned potential and then loosely by DFT, which in a few left the potential's cell as it was.", "The energies of the metals with a U, and of O₂, F₂ and Cl₂, each have a shift that is fitted to measured formation enthalpies.", "A label such as Fe1 counts that element's sites, in the structure's order.", "The formation energy is relative to Fe's fitted energy, Ti's fitted energy and O₂'s fitted energy.", "Our list of phases has no other structure of this formula, so none was compared.", "In our tests on oxides, the gap in r²SCAN with a U missed measured ones by 0.5 eV on average, and was about as often too wide as too narrow.", "r²SCAN+U can choose the wrong magnetic order, or give one to a crystal that really has none."], "caution": "Some of these results are doubtful; see the notes after them.", "values": {"formation_energy_eV_per_atom": -2.342, "energy_above_hull_meV_per_atom": 28, "band_gap_eV": 1.16, "gap_is_direct": false, "least_direct_gap_eV": 1.19, "density_g_per_cm3": 4.89, "volume_Å3_per_atom": 10.45, "magnetic_order": "ferrimagnetic", "kind_of_order_is_decided_in_this_method": true, "net_moment_μB_per_formula_unit": 4.0, "dimensions_of_bonding": 3, "is_polar": true, "nearest_neighbours_Å": {"Ti–O": 1.84, "Fe–O": 1.94}, "neighbours": {"Fe1": "6 O at 1.94 to 2.20 Å [FeO₆ octahedron, uneven bonds, angles 76 to 105°]", "Fe2": "6 O at 1.96 to 2.10 Å [FeO₆ octahedron, angles 80 to 105°]", "Fe3, Fe4 and Fe5": "6 O at 1.99 to 2.26 Å [FeO₆ octahedron, uneven bonds, angles 76 to 110°]", "Ti1, Ti2 and Ti3": "6 O at 1.84 to 2.23 Å [TiO₆ octahedron, uneven bonds, angles 79 to 102°]", "O1": "3 Fe (1 at 1.95, 1 at 2.09 and 1 at 2.11 Å) and 1 Ti at 2.01 Å", "O2, O5, O9 and O10": "2 Ti (1 at 1.84 to 1.90 and 1 at 2.14 to 2.23 Å) and 2 Fe at 1.99 to 2.23 Å", "O3": "3 Fe (1 at 1.94, 1 at 1.96 and 1 at 2.22 Å) and 1 Ti at 2.10 Å", "O4, O11 and O12": "1 Ti at 1.87 to 1.89 Å and 3 Fe at 2.07 to 2.20 Å", "O6": "2 Ti at 1.86 and 2.06 Å and 2 Fe at 2.08 and 2.21 Å", "O7": "2 Ti at 1.90 and 2.16 Å and 2 Fe at 1.99 and 2.26 Å", "O8": "3 Fe (1 at 1.96, 1 at 1.99 and 1 at 2.09 Å) and 1 Ti at 2.09 Å"}, "shortest_distances_of_other_pairs_Å": {"Fe–Fe": 2.9, "Fe–Ti": 2.92, "Ti–Ti": 3.69}, "lowest_mixture_of_other_formulas": [{"formula": "FeTiO3", "space_group": "P-1", "share_of_atoms": 0.75, "formation_energy_eV_per_atom": -2.592, "structure_is_from": "the Materials Project"}, {"formula": "Fe2O3", "space_group": "R-3c", "share_of_atoms": 0.25, "formation_energy_eV_per_atom": -1.703, "structure_is_from": "the Materials Project"}], "energy_above_that_mixture_meV_per_atom": 28}, "structure": {"cell": {"a": 5.121, "b": 5.524, "c": 7.417, "alpha": 95.29, "beta": 90.18, "gamma": 89.54}, "sites": [["Fe", "1a", 0, 0, 0], ["Fe", "1a", 0.0013, 0.4244, 0.7967], ["Fe", "1a", 0.4942, 0.9341, 0.793], ["Fe", "1a", 0.5083, 0.9346, 0.2874], ["Fe", "1a", 1.0075, 0.428, 0.2918], ["Ti", "1a", 0.0013, 1, 0.4963], ["Ti", "1a", 0.4987, 0.5107, 0.0043], ["Ti", "1a", 0.5003, 0.5025, 0.5018], ["O", "1a", 0.1258, 0.0639, 0.2487], ["O", "1a", 0.1806, 0.3655, 0.5583], ["O", "1a", 0.1874, 0.7097, 0.906], ["O", "1a", 0.3008, 0.239, 0.914], ["O", "1a", 0.3324, 0.8609, 0.5444], ["O", "1a", 0.3805, 0.552, 0.2417], ["O", "1a", 0.6492, 0.5511, 0.7371], ["O", "1a", 0.6566, 0.8599, 0.0412], ["O", "1a", 0.6926, 0.2327, 0.4205], ["O", "1a", 0.8181, 0.7237, 0.4173], ["O", "1a", 0.8234, 0.365, 0.0385], ["O", "1a", 0.8761, 0.0647, 0.7359]], "relaxed_in": "r²SCAN+U (U = 2.5 eV on Fe and 1.4 eV on Ti)", "before_relaxation": {"source": "a calculated one from the Materials Project", "space_group": "P1", "cell": {"a": 5.157, "b": 5.544, "c": 7.594, "alpha": 95.32, "beta": 90.23, "gamma": 90.03}, "sites": [["Fe", "1a", 0, 0, 0], ["Fe", "1a", 0.0003, 0.4146, 0.7935], ["Fe", "1a", 0.4981, 0.9258, 0.7914], ["Fe", "1a", 0.4989, 0.9234, 0.2852], ["Fe", "1a", 0.9985, 0.418, 0.2886], ["Ti", "1a", 0.0054, 0.9919, 0.4954], ["Ti", "1a", 0.4944, 0.5131, 0.0077], ["Ti", "1a", 0.5013, 0.4964, 0.504], ["O", "1a", 0.1267, 0.0482, 0.2474], ["O", "1a", 0.1784, 0.3604, 0.555], ["O", "1a", 0.191, 0.7049, 0.9044], ["O", "1a", 0.2994, 0.2324, 0.912], ["O", "1a", 0.3213, 0.8506, 0.545], ["O", "1a", 0.3718, 0.5386, 0.2371], ["O", "1a", 0.6499, 0.5426, 0.7296], ["O", "1a", 0.6656, 0.8467, 0.0375], ["O", "1a", 0.6893, 0.2319, 0.4133], ["O", "1a", 0.8048, 0.726, 0.4139], ["O", "1a", 0.8187, 0.3565, 0.0319], ["O", "1a", 0.8754, 0.0587, 0.7305]]}}, "notes_on_the_results": {"notes": ["Through its 6 O, each Fe shares faces with 0 to 1 Fe and 0 to 1 Ti, edges with 0 to 3 Fe and 0 to 3 Ti, and corners with 3 to 8 Fe (Fe–O–Fe 113 to 131°) and 1 to 6 Ti. Through its 6 O, Ti1 shares a face with 1 Fe, edges with 3 Fe, and corners with 5 Fe and 4 Ti (Ti–O–Ti 134 to 143°). Through its 6 O, Ti2 shares a face with 1 Fe, edges with 3 Fe, and corners with 7 Fe and 2 Ti (Ti–O–Ti 133 to 141°). Through its 6 O, Ti3 shares a face with 1 Fe, edges with 3 Fe, and corners with 3 Fe and 6 Ti (Ti–O–Ti 133 to 143°).", "Occupations of the d shells' natural orbitals, out of 1 for each spin, with U = 2.5 eV on Fe and 1.4 eV on Ti: Fe1, majority 1.00 × 3, 0.99 × 2 and minority 0.25, 0.24, 0.14, 0.10, 0.09; Fe2, majority 1.00 × 3, 0.99 × 2 and minority 0.26, 0.25, 0.10 × 2, 0.09; Fe3, majority 1.00 × 2, 0.99 × 3 and minority 0.94, 0.14, 0.09, 0.04 × 2; Fe4, majority 1.00, 0.99 × 4 and minority 0.95, 0.14, 0.09, 0.05, 0.04. Other sites are left out.", "The electrons with a U may settle in several states, and this is the lowest that a search found in this cell.", "The band gap runs from the top of the valence bands at Γ in the majority spin to the bottom of the conduction bands at a point near k = (0.37, 0.08, −0.46) in the other. The least direct gap within one spin lies at the zone-boundary point k = (0, 0, 0.5). Here k is in the reciprocal axes of the conventional cell."]}, "run_times": {"relaxation_and_ground_state": ["The learned potential PET-OMat, first guess at the structure, which DFT may not use (20 atoms): 7 s on 4 vCPUs (AMD EPYC).", "r²SCAN+U single point, 55 runs: from 15 s (20 atoms, 90 k-points, light settings) to 1.9 min (20 atoms, 192 k-points, spin-polarised) on 16 vCPUs (AMD EPYC), summing to 61 min.", "r²SCAN+U single point, 2 runs (20 atoms, 24 k-points, spin-polarised, light settings): 34 to 36 s each on 4 vCPUs (AMD EPYC).", "r²SCAN+U search for the lowest filling of the orbitals, 2 runs (20 atoms, 12 k-points, spin-polarised, light settings): 75 s to 17 min each on 4 vCPUs (AMD EPYC).", "r²SCAN+U relaxation, 5 runs (spin-polarised): from 51 s (20 atoms, 90 k-points, 2 steps) to 1.7 min (20 atoms, 54 k-points, 11 steps) on 16 vCPUs (AMD EPYC), summing to 6.7 min.", "r²SCAN+U single point with band energies, 2 runs (20 atoms, 192 k-points, spin-polarised): 60 s (bands at 51 k-points) and 62 s (bands at 133 k-points) on 16 vCPUs (AMD EPYC).", "Together these used 20 vCPU-hours."]}}